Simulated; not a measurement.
{"formula": "Rh2Pt8Sb", "space_group": "C2/m", "property": "relaxed structure and formation energy", "method": {"name": "r²SCAN", "program": "our DFT code", "known_error": "On alloys and other crystals with few anions or none in our tests, it missed measured formation enthalpies by 0.05 eV per atom and volumes by 1.5% on average. Its competing phases and elements may have used any of our builds. Put on one zero, their energies agreed within 0.13 meV per atom in nine of ten, but about one magnetic run in fifty ended in another state."}, "notes": ["A learned potential took the relaxation's first steps, and DFT finished it. No distortion of lower symmetry was looked for, except any that an order of spins or orbitals brings, so the crystal may be unstable against one.", "The values with spin–orbit coupling rest on a further run, with no atom moved and the spins started along c. All the others leave it out. In our tests on six compounds, our DFT code and VASP differed by 0.01 eV per atom on average in the coupling's effect on the formation energy.", "The hull is built from a list of measured and predicted phases of these elements, in the same method. Most of those were relaxed by a learned potential and then loosely by DFT, which in a few left the potential's cell as it was.", "In our tests the cohesive energies of 22 transition metals missed by 0.4 eV per atom on average, and a compound carries its elements' errors in proportion.", "The states at the Fermi level are averaged over about 0.1 eV.", "A label such as Pt1 counts that element's sites, in the structure's order.", "The formation energy is relative to fcc Rh, fcc Pt and rhombohedral Sb.", "Our list of phases has no other structure of this formula, so none was compared.", "The magnetic orders were compared without spin–orbit coupling, which is strong on Rh, and can change which is lowest.", "r²SCAN can give a metal moments that are too large, or that the real one lacks, and can choose the wrong order."], "structure": {"cell": {"a": 14.262, "b": 3.957, "c": 6.259, "beta": 105.09}, "sites": [["Rh", "4i", 0.2748, 0, 0.3675], ["Pt", "4i", 0.0944, 0, 0.4545], ["Pt", "4i", 0.1835, 0, 0.9147], ["Pt", "4i", 0.3604, 0, 0.8093], ["Pt", "4i", 0.4524, 0, 0.2743], ["Sb", "2a", 0, 0, 0]], "relaxed_in": "r²SCAN", "before_relaxation": {"source": "a calculated one from the Alexandria database", "space_group": "C2/m", "cell": {"a": 14.328, "b": 4.002, "c": 6.306, "beta": 105.43}, "sites": [["Rh", "4i", 0.2752, 0, 0.3683], ["Pt", "4i", 0.0941, 0, 0.4539], ["Pt", "4i", 0.1835, 0, 0.9127], ["Pt", "4i", 0.3609, 0, 0.8115], ["Pt", "4i", 0.4533, 0, 0.2749], ["Sb", "2a", 0, 0, 0]]}}, "values": {"formation_energy_eV_per_atom": -0.054, "energy_above_hull_meV_per_atom": 60, "cohesive_energy_eV_per_atom": 5.41, "band_gap_eV": 0.0, "states_at_fermi_level_per_eV_per_atom": 1.07, "unenhanced_sommerfeld_coefficient_mJ_per_K2_per_mol_of_atoms": 2.53, "density_g_per_cm3": 18.39, "volume_Å3_per_atom": 15.5, "magnetic_order": "ferromagnetic", "kind_of_order_is_decided_in_this_method": true, "net_moment_μB_per_formula_unit": 3.33, "formation_energy_with_spin_orbit_eV_per_atom": -0.04, "band_gap_with_spin_orbit_eV": 0.0, "states_at_fermi_level_with_spin_orbit_per_eV_per_atom": 1.12, "dimensions_of_bonding": 3, "is_polar": false, "nearest_neighbours_Å": {"Rh–Pt": 2.72, "Pt–Pt": 2.76, "Pt–Sb": 2.8}, "neighbours": {"Rh": "10 Pt at 2.72 to 2.82 Å and 2 Rh at 2.79 Å [cuboctahedron]", "Pt1": "3 Rh (2 at 2.75 and 1 at 2.76 Å), 8 Pt at 2.76 to 2.89 Å and 1 Sb at 2.81 Å [cuboctahedron]", "Pt2": "8 Pt at 2.76 to 2.83 Å, 3 Rh (1 at 2.79 and 2 at 2.82 Å) and 1 Sb at 2.80 Å [cuboctahedron]", "Pt3": "3 Rh (1 at 2.72 and 2 at 2.78 Å), 7 Pt at 2.76 to 2.86 Å and 2 Sb at 2.84 Å [cuboctahedron]", "Pt4": "1 Rh at 2.74 Å, 9 Pt at 2.80 to 2.86 Å and 2 Sb at 2.82 Å [cuboctahedron]", "Sb": "12 Pt at 2.80 to 2.84 Å [cuboctahedron]"}, "shortest_distances_of_other_pairs_Å": {"Sb–Sb": 3.96, "Rh–Sb": 3.99}, "lowest_mixture_of_other_formulas": [{"formula": "RhPt3", "space_group": "I4/mmm", "share_of_atoms": 0.688, "formation_energy_eV_per_atom": -0.025, "structure_is_from": "the Materials Project"}, {"formula": "Pt5Sb2", "space_group": "Cmcm", "share_of_atoms": 0.295, "formation_energy_eV_per_atom": -0.302, "structure_is_by_analogy": true}, {"formula": "Rh3Sb2", "space_group": "Cmcm", "share_of_atoms": 0.016, "formation_energy_eV_per_atom": -0.449, "structure_is_from": "our own calculations"}], "energy_above_that_mixture_meV_per_atom": 60}, "run_times": {"relaxation_and_ground_state": ["The learned potential PET-MAD, first guess at the structure, which DFT may not use (11 atoms): 15 s on 4 vCPUs (AMD EPYC).", "Our DFT code, r²SCAN single point, 2 runs (11 atoms): 20 s (200 k-points, light settings) and 26 s (72 k-points, spin-polarised) on 4 vCPUs (Intel Xeon).", "Our DFT code, r²SCAN single point, 18 runs (spin-polarised): from 12 s (11 atoms, 200 k-points, light settings) to 2.4 min (44 atoms, 50 k-points, light settings) on 16 vCPUs, summing to 12 min.", "Our DFT code, r²SCAN relaxation, 2 runs (spin-polarised, 5 steps): 30 s (11 atoms, 225 k-points) and 61 s (22 atoms, 120 k-points) on 16 vCPUs (Intel Xeon).", "Our DFT code, r²SCAN single point (11 atoms, 200 k-points, spin-polarised, light settings): 3.5 min on 16 vCPUs (Intel Xeon).", "Our DFT code, r²SCAN single point with band energies (11 atoms, 588 k-points, bands at 398 k-points, spin-polarised): 84 s on 16 vCPUs (Intel Xeon).", "Our DFT code, r²SCAN single point with density of states (11 atoms, 135 k-points, 1,080-point k-mesh for the density of states, spin-polarised): 21 s on 16 vCPUs (Intel Xeon).", "Our DFT code, r²SCAN+SOC single point with density of states (11 atoms, 135 k-points, 1,080-point k-mesh for the density of states): 2.0 min on 16 vCPUs (Intel Xeon).", "Together these used 5.6 vCPU-hours."]}}